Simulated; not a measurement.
{"formula": "PbPa2MoO8", "space_group": "Cmmm", "property": "Bader charges", "method": {"name": "r²SCAN, with Bader's analysis of the density", "program": "our DFT code", "known_error": "In our tests on over 100 crystals, our DFT code's and VASP's mean charges of an element differed by 0.01 e in the median, and by about 0.3 e at most, in perchlorates, where our DFT code's match a calculation with all the electrons."}, "notes": ["A Bader charge is not an oxidation state: in a salt it's usually smaller, and in an alloy it also counts how the atoms share the space.", "Our own script averages the atoms' charges, and gives any maximum of the density on a bond between two like atoms of a non-metal or metalloid to those atoms.", "The values leave out spin–orbit coupling.", "The remaining notes are on the crystal's structure and ground state.", "Few compounds of Pa have been made, so a missing competing phase is likelier than usual.", "r²SCAN can choose the wrong magnetic order, or give one to a crystal that really has none."], "caution": "The crystal's structure or ground state is in some doubt; see the notes after the results.", "values": {"mean_charges_e": {"Pb": 1.47, "Pa": 2.96, "Mo": 2.34, "O": -1.22}, "mean_basin_volumes_Å3": {"Pb": 20.3, "Pa": 16.5, "Mo": 11.1, "O": 14.4}}, "structure": {"cell": {"a": 7.009, "b": 7.196, "c": 7.122}, "sites": [["Pb", "2a", 0, 0, 0], ["Pa", "4l", 0, 0.5, 0.2561], ["Mo", "2d", 0, 0, 0.5], ["O", "4i", 0, 0.3292, 0], ["O", "4j", 0, 0.3032, 0.5], ["O", "8o", 0.1961, 0, 0.2949]], "relaxed_in": "r²SCAN", "starting_structure": "a calculated one from the Alexandria database"}, "ground_state": {"method": "r²SCAN", "program": "our DFT code", "energy_above_hull_meV_per_atom": 168, "magnetic_order": "antiferromagnetic"}, "notes_on_the_results": {"notes": ["The remaining notes are on the crystal's structure and ground state.", "Without a U, the gap in r²SCAN of a compound with moments on an open d shell can be several times too narrow."]}, "run_times": {"this_property": ["Our DFT code, r²SCAN single point with Bader charges (24 atoms, 128 k-points, spin-polarised): 66 s on 16 vCPUs (Intel Xeon)."]}}